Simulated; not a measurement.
{"formula": "Bi2Pd(SeO3)4", "space_group": "P2_1/c", "property": "large polarons", "method": {"name": "r²SCAN, by Fröhlich's model and Feynman's solution of it, from the band masses, the Born charges and the vibrations at Γ", "program": "dft", "known_error": "In our tests on six simple semiconductors and halides, the electrons' coupling lay within 20% of the value that follows from measurements in five (listed by Devreese, arXiv:cond-mat/0004497) and was half of it in CuCl (whose measured phonon we took from memory), and holes, edges of d or f bands and compounds of Pb, Bi or Po weren't tested."}, "notes": ["Spin–orbit coupling is left out. Where an edge is made of the levels of Bi or Se, other than s levels, it can change that carrier's mass severalfold, and the other values change with the mass.", "Masses are in electron masses, at the polar phonons' energy from each band edge, and α is the Fröhlich coupling. The model leaves out short-range forces, which can trap a carrier whatever its α.", "Here k is in the reciprocal vectors of the cell that is given."], "caution": "Some of these results are doubtful; see the notes after them.", "structure": {"cell": {"a": 10.84, "b": 7.235, "c": 8.133, "beta": 109.7}, "sites": [["Bi", "4e", 0.4063, 0.122, 0.2563], ["Pd", "2a", 0, 0, 0], ["Se", "4e", 0.135, 0.1703, 0.3876], ["Se", "4e", 0.3151, 0.6738, 0.3633], ["O", "4e", 0.0647, 0.119, 0.8201], ["O", "4e", 0.1557, 0.0984, 0.194], ["O", "4e", 0.2963, 0.2178, 0.4802], ["O", "4e", 0.3257, 0.6166, 0.5698], ["O", "4e", 0.4078, 0.5151, 0.3044], ["O", "4e", 0.427, 0.6445, 0.9194]], "relaxed_in": "r²SCAN", "starting_structure": "a calculated one from the Materials Project"}, "values": {"electron_frohlich_coupling": null, "electron_polaron_binding_meV": null, "electron_polaron_mass_m_e": null, "hole_frohlich_coupling": null, "hole_polaron_binding_meV": null, "hole_polaron_mass_m_e": null, "mean_longitudinal_polar_phonon_meV": 37}, "ground_state": {"method": "r²SCAN", "program": "dft", "energy_above_hull_meV_per_atom": 0, "magnetic_order": "none"}, "notes_on_the_results": {"notes": ["ε∞ is 4.24 and ε₀ is 17.4, and 1/ε∞ − 1/ε₀, as a mean over directions, is 0.175. The longitudinal polar modes that screen most lie between 12 and 97 meV. One mean stands for them only roughly.", "Electrons, at Γ: their bands are flat in some direction, so they have no mass, and the model doesn't apply.", "Holes, at the zone-boundary point k = (0, 0.5, 0.5): the conductivity mass is 7.0, and α uses ⟨√m⟩² = 8.7, over 2 bands. Summed over the polar modes, α is 10.83, and with a mean phonon of 36 meV the length √(ħ/2mω) is 3.5 Å. The polaron is bound by 556 meV, and its mass is 3500. With the band's anisotropy, the coupling is taken to add to the polaron's mass as α = 13.54 would in a round band. The bands' mixing, which is left out, would make the polaron heavier. By direction and band, the masses run from about 3.4 to 37 or more, so one mass stands for them only roughly. The polaron's binding and mass are unsure, since so strongly coupled a carrier may well trap itself and hop, which a large polaron's model doesn't describe. None of these numbers for the holes counts as a value, since in r²SCAN another valley at Γ, or a flat stretch of the band, lies within 0.05 eV of their edge, and the model leaves that out.", "The remaining notes are on the crystal's structure and ground state.", "Without spin–orbit coupling, a wide gap in r²SCAN of an oxide of Bi is typically within about 10% of the measured edge of absorption."]}, "run_times": {"this_property": ["r²SCAN DFPT Γ-point phonons, permittivity and Born charges with their ground state (38 atoms, 24 k-points, further k-points of its own for the field's response): 3.9 min on 16 vCPUs (AMD EPYC).", "r²SCAN DFPT Γ-point phonons with their ground state (38 atoms, 96 k-points): 15 min on 16 vCPUs (AMD EPYC).", "r²SCAN single point with band energies, 4 runs (38 atoms, 18 k-points): from 10 s (bands at 5 k-points) to 50 s (bands at 105 k-points) on 16 vCPUs (AMD EPYC), summing to 2.0 min.", "r²SCAN single point with band energies (38 atoms, 18 k-points, bands at 1 k-point): 22 s on 4 vCPUs (AMD EPYC).", "Together these used 5.6 vCPU-hours."]}}